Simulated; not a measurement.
{"title": "Ge₂H₆(g) → GeH₃* + GeH₃*, at the two atoms of one dimer (bare Si and bare Si) on otherwise H-covered Si₀.₇₅Ge₀.₂₅(001)-2×1, strained to the lattice of Si (−1.0%)", "sort": "dissociative adsorption", "process": "epitaxy on Si₀.₇₅Ge₀.₂₅ from the vapour, or its doping, pretreatment or contamination", "equation": "Ge₂H₆(g) → GeH₃* + GeH₃*", "surface": "H-covered Si₀.₇₅Ge₀.₂₅(001)-2×1, strained to the lattice of Si (−1.0%): rows of dimers, eight to a cell. Each dangling bond bears H, except at the reacting site. The site is the two atoms of one dimer (Si and Si), which are bare. What it costs to uncover a site isn't counted. In the equation, * marks a group on the surface.", "molecules": ["digermane"], "series": [{"series": "dissociative adsorption, as the crystal changes (reaction: Ge₂H₆(g) → GeH₃* + GeH₃*; face: (001)-2×1; cover of the other sites: H; strain: that of growth on Si; at the two atoms of one dimer (bare Si and bare Si))", "what_changes": "the crystal", "here": "Si₀.₇₅Ge₀.₂₅"}, {"series": "dissociative adsorption, as the reaction changes (crystal: Si₀.₇₅Ge₀.₂₅; face: (001)-2×1; cover of the other sites: H; strain: that of growth on Si; at the two atoms of one dimer (bare Si and bare Si))", "what_changes": "the reaction", "here": "Ge₂H₆(g) → GeH₃* + GeH₃*"}, {"series": "dissociative adsorption, as the site's atoms change (reaction: Ge₂H₆(g) → GeH₃* + GeH₃*; crystal: Si₀.₇₅Ge₀.₂₅; face: (001)-2×1; cover of the other sites: H; site: the two atoms of one dimer; strain: that of growth on Si)", "what_changes": "the site's atoms", "here": "at the two atoms of one dimer (bare Si and bare Si)"}, {"series": "dissociative adsorption, as the strain changes (reaction: Ge₂H₆(g) → GeH₃* + GeH₃*; crystal: Si₀.₇₅Ge₀.₂₅; face: (001)-2×1; cover of the other sites: H; at the two atoms of one dimer (bare Si and bare Si))", "what_changes": "the strain", "here": "that of growth on Si"}], "method": {"slab": "The slab has 7 atomic layers, and was built, before its strain, at the weighted mean of the r²SCAN+rVV10 lattice constants of Si and Ge. Its atoms are in one fixed random arrangement, apart from the site's, and other arrangements would give other values. Its lowest two layers are held, as is the underside's ending of H. The top's reconstruction and cover were chosen, and weren't tested against others. For this record DFT relaxed all but the 64 held atoms of the slab's 158 (Ge₂₇Si₈₅H₄₆), in a periodic cell of 15.37 by 15.37 Å at 90° (2.36 nm²) that is 27.5 Å high.", "dft": "Plane-wave PAW DFT in our DFT code, with a cutoff of 510 eV (around which the plane waves fade out), the single k-point (0.25, 0.25), Gaussian smearing of 0.02 eV and a dipole correction. Each gas is one molecule in a box, at the same cutoff. Structures were converged on r²SCAN+rVV10's own forces, to 0.03 eV/Å unless a doubt says otherwise, by our optimiser, in which a learned potential only chooses the next point. Each energy is then a single point with a search for lower electronic states, magnetic ones included. The values in HSE06-D3(BJ), rev-vdW-DF2, RPBE and ωB97M-V are such single points on r²SCAN+rVV10's structures, and not those methods' own minima or saddles. RPBE has no dispersion term, so can put a state that dispersion binds, as it does a large adsorbed molecule, far too high.", "search": "Paths were searched with the potential PET-MAD (PET-MAD-S 1.6, learned from r²SCAN without spin), with D3(BJ) added. From 2 choices of reacting atoms it relaxed 299 poses with the bonds half made, tried to climb from 22 of them to saddles, and drove the bonds from 30 other starts, and found 35 paths, repeats included. 2 of the lowest paths were then tried in DFT. A path, or another reaction altogether, may exist.", "zero_point_terms": "They are harmonic, from the vibrations of 14 atoms at and around the reacting bonds, with all the others held. Each is for r²SCAN+rVV10's own states, and needn't suit a method whose value is between others.", "warnings": "The optimiser's points go through the program's interface for dynamics, which can warn of a trajectory's energy whenever the search jumps to an unrelated structure. A real change of electronic state at a given structure shows against its single point, and is then listed as a doubt."}, "known_errors": ["This sort of step missed our check against measurements. Against 3 measured activation energies of hydrides' and HCl's sticking on Si(001) and Ge(001), with zero-point terms added and the lowest of our mechanisms for each, r²SCAN+rVV10 was off by 0.33 eV on average (98% of their mean size), and too low in each. On the same structures the error was 0.26 eV (77%) in HSE06-D3(BJ), 0.21 eV (62%) in rev-vdW-DF2, 0.19 eV (57%) in RPBE. An apparent activation energy of sticking is only a rough measure of the saddle's energy from the gas.", "In 94 random steps of this kind, a second search with two to four times the tries found a path more than 0.1 eV lower, or one with no barrier, in 6, where barriers averaged 1.0 eV. Six slower ones hadn't ended, and neither search can find a mechanism that wasn't among its routes.", "On our structures, mostly of non-metals, VASP's single points repeated 133 of r²SCAN+rVV10's barriers to 0.008 eV on average (1% of their mean size), and 159 reaction energies to 0.012 eV (1%). A finer k-mesh moved such values by under 0.01 eV on average (under 1%), and by 0.17 eV at most.", "Energies are electronic ones, extrapolated to no smearing, with no zero-point, thermal or entropy terms and no spin–orbit coupling. They hold for this slab and coverage, and the slab's size wasn't varied for this case."], "reacting_bonds": {"where_the_product's_search_began": "GeH₃ goes to a surface Si atom and GeH₃ to the other", "bonds_to_form": ["Ge159–Si11", "Ge160–Si12"], "bonds_to_break": ["Ge159–Ge160"]}, "outcome": "No path for this step was found, so the barrier is unknown. One search ended thus: “It reacted in another way first.” The product is the lowest that a separate search with the potential found, relaxed by DFT.", "values": [{"quantity": "barrier", "definition": "No path was found.", "eV": null}, {"quantity": "adsorption energy", "definition": "The energy of the adsorbed complex less that of the reactants apart. It's negative where the gas binds, before it reacts. Only places near the reacting sites were searched.", "eV": {"r²SCAN+rVV10": -0.53, "HSE06-D3(BJ)": -0.72, "rev-vdW-DF2": -0.51, "RPBE": 0.23, "ωB97M-V": -0.64}, "agreement": "The slab's 4 methods with dispersion agree on the sign, and span 0.21 eV, or 40% of r²SCAN+rVV10's value. RPBE, without dispersion, has the opposite sign to r²SCAN+rVV10.", "zero_point_term_to_add_eV": {"r²SCAN+rVV10": 0.01}}, {"quantity": "reaction energy", "definition": "The energy of the surface after the step less that of the reactants apart. It's negative where the step releases energy.", "eV": {"r²SCAN+rVV10": -2.65, "HSE06-D3(BJ)": -2.86, "rev-vdW-DF2": -2.43, "RPBE": -1.81, "ωB97M-V": -2.78}, "agreement": "The slab's 4 methods with dispersion agree on the sign, and span 0.43 eV, or 16% of r²SCAN+rVV10's value. RPBE, without dispersion, has the same sign as r²SCAN+rVV10.", "zero_point_term_to_add_eV": {"r²SCAN+rVV10": 0.03}}], "states": {"about": "All of these are r²SCAN+rVV10's, unless a key names another method. An atom's number is its place in the cell, and a bonded neighbour is any atom within about 1.3 times the sum of the covalent radii, which at a saddle can be a mere contact. Energies count from the surface before the step, with any arriving gas far away. Stiff vibrations are the harmonic ones above 1300 cm⁻¹, of the atoms around the reacting bonds alone. Bader's charges are left out where their basins were doubtful, and on a slab with covalent bonds between like atoms, where their signs can mislead. Löwdin's are on another scale, and are too positive by the electrons that their orbitals miss, as their mean shows. A slab's gap and edges are those of the whole thin slab at its k-points, surface states and underside included, so they aren't the material's own. Those points omit Γ, so they can overstate even the slab's gap, and serve only to compare states. Where a molecule has no bound empty level, its LUMO is a state of its box. The dipole is the whole cell's, and is positive where its positive end is on top.", "in_order": [{"state": "the surface before the step", "is": "a minimum", "bonded_neighbours_Å": {"Si11": "Si12 2.30, Si27 2.32, Ge23 2.35", "Si12": "Si11 2.30, Si24 2.38, Si28 2.38"}, "loewdin_charges_e": {"Si11": 0.24, "Si12": -0.14, "mean of all atoms": 0.04}, "gap_eV": {"r²SCAN+rVV10": 1.26, "HSE06-D3(BJ)": 1.65}, "band_edges_from_the_vacuum_eV": {"r²SCAN+rVV10": {"highest_filled": -5.14, "lowest_empty": -3.89}, "HSE06-D3(BJ)": {"highest_filled": -5.33, "lowest_empty": -3.68}}, "dipole_e_Å": 0.17}, {"state": "the arriving gas", "is": "a molecule of Ge₂H₆", "lengths_Å": {"Ge159–Ge160": 2.4}, "stiff_vibrations_per_cm": [2136, 2141, 2145, 2146, 2155, 2156], "bonded_neighbours_Å": {"Ge159": "H166 1.52, H165 1.52, H164 1.52, Ge160 2.40", "Ge160": "H162 1.52, H163 1.52, H161 1.52, Ge159 2.40"}, "loewdin_charges_e": {"Ge159": 0.28, "Ge160": 0.28, "mean of all atoms": 0.04}, "homo_lumo_gap_eV": {"r²SCAN+rVV10": 6.99, "HSE06-D3(BJ)": 7.16}}, {"state": "the adsorbed complex", "is": "a minimum off the path, the lowest that was found with the gas whole, which may lie at another site", "energy_eV": -0.53, "lengths_Å": {"Ge159–Ge160": 2.4, "H161–Si11": 1.81, "Ge160–Si11": 3.23}, "stiff_vibrations_per_cm": [1740, 2133, 2147, 2155, 2166, 2177], "bonded_neighbours_Å": {"Si11": "H161 1.81, Si27 2.33, Si12 2.36, Ge23 2.38", "Ge159": "H166 1.52, H164 1.52, H165 1.52, Ge160 2.40", "Ge160": "H162 1.52, H163 1.52, H161 1.60, Ge159 2.40", "H161": "Ge160 1.60, Si11 1.81"}, "loewdin_charges_e": {"Si11": 0.26, "Ge159": 0.29, "Ge160": 0.38, "H161": -0.07, "mean of all atoms": 0.04}, "gap_eV": {"r²SCAN+rVV10": 1.43, "HSE06-D3(BJ)": 1.85}, "dipole_e_Å": 0.54, "other_bonds_since_the_reactants": "Si11–H161 formed"}, {"state": "the surface after the step", "is": "a minimum", "energy_eV": -2.65, "lengths_Å": {"Ge159–Si11": 2.37, "Ge160–Si12": 2.37, "Ge159–Ge160": 4.16}, "stiff_vibrations_per_cm": [2115, 2117, 2127, 2130, 2134, 2137], "bonded_neighbours_Å": {"Si11": "Si27 2.34, Si12 2.40, Ge159 2.37, Ge23 2.39", "Si12": "Si24 2.35, Si28 2.36, Si11 2.40, Ge160 2.37", "Ge159": "H166 1.53, H164 1.53, H165 1.53, Si11 2.37", "Ge160": "H163 1.53, H162 1.53, H161 1.53, Si12 2.37"}, "loewdin_charges_e": {"Si11": 0.07, "Si12": 0.04, "Ge159": 0.24, "Ge160": 0.24, "mean of all atoms": 0.04}, "gap_eV": {"r²SCAN+rVV10": 1.96, "HSE06-D3(BJ)": 2.41}, "band_edges_from_the_vacuum_eV": {"r²SCAN+rVV10": {"highest_filled": -5.24, "lowest_empty": -3.28}, "HSE06-D3(BJ)": {"highest_filled": -5.47, "lowest_empty": -3.06}}, "dipole_e_Å": 0.21}]}, "structures": {"about": "Positions in Å of the reacting groups and the atoms that hold them, with the vacuum along +z. The slab is periodic in its plane, so two bonded atoms may be printed a cell apart. The minima and saddles are r²SCAN+rVV10's.", "the surface before the step": "Si11 8.80 7.73 14.73; Si12 11.01 7.70 15.36; Ge23 7.78 5.75 13.98; Si24 11.41 5.81 13.97; Si27 7.83 9.67 13.91; Si28 11.42 9.56 13.94", "the surface after the step": "Si11 8.44 7.75 15.18; Si12 10.85 7.69 15.15; Ge23 7.80 5.80 13.96; Si24 11.41 5.76 13.92; Si27 7.84 9.62 13.91; Si28 11.43 9.61 13.91; Ge159 7.57 7.82 17.38; Ge160 11.73 7.64 17.35; H161 10.96 6.62 18.19; H162 13.19 7.23 17.32; H163 11.61 9.00 18.03; H164 8.31 8.85 18.23; H165 6.09 8.21 17.33; H166 7.68 6.46 18.06"}, "run_times": ["relaxations with the learned potential PET-MAD and D3(BJ) (158 atoms): 23 s on 8 vCPUs (AMD EPYC).", "r²SCAN+rVV10 relaxation in our DFT code, with the learned potential PET-MAD choosing the steps, 10 runs (158 to 166 atoms): 45 to 380 s each on 16 vCPUs (AMD EPYC, Intel Xeon).", "r²SCAN+rVV10 single point in our DFT code, with a search for lower electronic states, 10 runs (158 to 166 atoms): 111 to 196 s each on 16 vCPUs (AMD EPYC).", "search for the step's paths with the learned potential PET-MAD and D3(BJ), 2 runs (166 atoms): 2,182 to 7,838 s each on 16 vCPUs (AMD EPYC).", "r²SCAN+rVV10 relaxation of a molecule in our DFT code, with the learned potential PET-MAD choosing the steps (8 atoms): 21 s on 8 vCPUs (AMD EPYC).", "r²SCAN+rVV10 single point of a molecule in our DFT code, with a search for lower electronic states (8 atoms): 20 s on 8 vCPUs (AMD EPYC).", "r²SCAN+rVV10 search for saddles and their ends in our DFT code, with the learned potential PET-MAD choosing the steps, 2 runs (166 atoms): 3,036 to 7,225 s each on 16 vCPUs (AMD EPYC, Intel Xeon).", "search for the lowest product with the learned potential PET-MAD and D3(BJ) (166 atoms): 336 s on 16 vCPUs (AMD EPYC).", "rev-vdW-DF2 single point of a molecule in our DFT code, with a search for lower electronic states (8 atoms): 14 s on 8 vCPUs (AMD EPYC).", "RPBE single point of a molecule in our DFT code, with a search for lower electronic states (8 atoms): 6 s on 8 vCPUs (AMD EPYC).", "HSE06-D3(BJ) single point of a molecule in our DFT code, with a search for lower electronic states (8 atoms): 18 s on 8 vCPUs (AMD EPYC).", "ωB97M-V single point of a molecule in our DFT code, with a search for lower electronic states (8 atoms): 39 s on 8 vCPUs (AMD EPYC).", "rev-vdW-DF2 single point in our DFT code, with a search for lower electronic states, 4 runs (158 to 166 atoms): 80 to 144 s each on 16 vCPUs (AMD EPYC).", "RPBE single point in our DFT code, with a search for lower electronic states, 4 runs (158 to 166 atoms): 82 to 156 s each on 16 vCPUs (AMD EPYC).", "HSE06-D3(BJ) single point in our DFT code, with a search for lower electronic states, 4 runs (158 to 166 atoms): 26 to 66 s each on one H200.", "ωB97M-V single point in our DFT code, with a search for lower electronic states, 4 runs (158 to 166 atoms): 79 to 161 s each on one H200.", "r²SCAN+rVV10 force constants by finite differences in our DFT code, 4 runs (158 to 166 atoms): 421 to 1,772 s each on 16 vCPUs (AMD EPYC).", "r²SCAN+rVV10 force constants by finite differences in our DFT code (8 atoms): 106 s on 8 vCPUs (AMD EPYC)."]}